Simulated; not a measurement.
{"formula": "Nb3Sn", "space_group": "Pm-3n", "property": "relaxed structure and ground state", "method": {"name": "r²SCANh", "program": "dft", "in_general": "The crystal is relaxed with density functional theory in a plane-wave PAW code, using r²SCANh, a hybrid of r²SCAN with a tenth of exact exchange, with spin. DFT starts from a learned potential's guess (PET-MAD or PET-OMat) where that lies near the starting structure, and from the starting structure too where the guess goes far. A few collinear magnetic orders are tried wherever a moment survives, and the relaxation keeps the starting symmetry unless such an order lowers it. All this is at 0 K, for perfectly ordered crystals, without zero-point energy, spin–orbit coupling, a Hubbard U or long-range dispersion forces. Here r²SCAN relaxes each crystal first and searches its magnetic orders. r²SCANh then relaxes it again on a coarser k-mesh, and its energy is corrected to the usual mesh by the change that r²SCAN shows between the two. That leaves an error of about 2 meV per atom in an insulator, and up to 20 in a metal. Where both functionals give a crystal no moments and a gap of over 0.15 eV, and r²SCAN shows that the coarser mesh displaces its structure, that is corrected in the same way."}, "notes": ["r²SCANh began from r²SCAN's result, and ran on a coarser k-mesh. Its energy is corrected to the usual mesh by the change that r²SCAN shows between the two, which in a metal leaves it uncertain by 5 to 20 meV per atom."], "values": {"volume_Å3_per_atom": 18.53, "density_g_per_cm3": 8.9, "formation_energy_eV_per_atom": -0.266, "band_gap_eV": 0.0, "magnetic_order": "ferromagnetic", "net_spin_moment_μB_per_formula_unit": 0.71, "largest_atomic_spin_moment_μB": 0.13}, "structure": {"cell": {"a": 5.293}, "sites": [["Nb", "6c", 0.25, 0, 0.5], ["Sn", "2a", 0, 0, 0]], "relaxed_in": "r²SCANh", "starting_structure": "a measured one from the Crystallography Open Database", "before_relaxation": {"space_group": "Pm-3n", "cell": {"a": 5.289}, "sites": [["Nb", "6c", 0.25, 0, 0.5], ["Sn", "2a", 0, 0, 0]]}}, "measured": ["Measured at an unlisted temperature: a = 5.289 Å (Transactions of the Metallurgical Society of AIME 230, 1494, 1964; COD 1523423). The relaxed volume is 0.2% larger."], "notes_on_the_results": {"notes": ["Relaxed Nb₃Sn: space group Pm-3n, 8 atoms in the primitive cell, 18.53 Å³ per atom, 8.90 g/cm³", "Neighbours: Nb has 10 Nb (2 at 2.65 and 8 at 3.24 Å) and 4 Sn at 2.96 Å. Sn has 12 Nb at 2.96 Å [icosahedron].", "Formation energy: −0.266 eV per atom, from bcc Nb (space group Im-3m) and grey Sn (space group Fd-3m).", "Magnetism: ferromagnetic, with a net moment of 0.71 μB per formula unit (μ₀M = 0.112 T). The moments within atomic spheres, whose radii are about 0.4 of each atom's shortest bond and so grow with it, are Nb 0.13 μB. This order is the lowest that a search in r²SCAN found from seven collinear starts. In r²SCAN itself, the best order with opposed spins lies 1.9 meV per Nb above parallel spins.", "r²SCAN had relaxed the crystal to 18.65 Å³ per atom.", "Band gap (r²SCANh): none, so it is a metal."]}, "run_times": {"this_calculation": ["The learned potential PET-MAD, first guess at the structure, which DFT may not use (8 atoms): 15 s on 4 vCPUs (AMD EPYC).", "r²SCAN single point, 13 runs: from 2 s (8 atoms, 256 k-points, light settings) to 70 s (16 atoms, 128 k-points, spin-polarised, light settings) on 4 vCPUs, summing to 4.9 min.", "r²SCAN single point (16 atoms, 128 k-points, spin-polarised, light settings): 11 s on 16 vCPUs (AMD EPYC).", "r²SCAN relaxation (8 atoms, 256 k-points, spin-polarised, 5 steps): 39 s on 4 vCPUs (AMD EPYC).", "r²SCANh single point, 2 runs (8 atoms, 5×5×5 k-mesh): 16 s and 60 s (spin-polarised) on 16 vCPUs.", "r²SCANh relaxation, 2 runs (8 atoms, 5×5×5 k-mesh, 4 steps): 74 s and 5.1 min (spin-polarised) on 16 vCPUs (AMD EPYC).", "Together these used 2.5 vCPU-hours."]}}